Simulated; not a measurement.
{"material": "Pt₃Sn(111) on AlF₃(11−20) (rhombohedral trifluoride structure)", "family": "metal films on oxides and halides", "design": {"metal": "Pt3Sn(111)", "substrate": "AlF3(11-20)"}, "interface": "Pt₃Sn(111) on AlF₃(11−20) (rhombohedral trifluoride structure)", "metal_structure": "L1₂", "model": "A clean film on a clean face, at 0 K. It is strained to a common cell with at least six of its atoms to a layer, and never to a smaller one or a multiple of that, even where the two lattices match, so it usually meets the face at many different sites. The work of adhesion is the work to part them, or twice the metal's surface energy if that is less. The contact angle follows from it by the Young–Dupré equation.", "method": "r²SCAN+rVV10 with PAW at 450 eV, in the DFT code. The learned potential PET-MAD searched for the face's reconstruction and the film's placing, and DFT relaxed the lowest that it found, with the ceramic's lower half held and the film's outer layers rigid. There is no dipole correction. Each material's crystal and surface energy, and an insulator's band edges, were calculated once beforehand, and aren't among this design's timed runs.", "check_against_measurements": {"summary": "The work of adhesion was compared with published wetting, mostly read at second hand (Harding 1970, Ogino 1973, Li 1992, Gladkikh 2015, and others). Nearly all is of liquid drops, whose works were divided by 0.78, the median ratio of the liquids' measured tensions to the calculated surface energies. On 46 pairs, changes were 0.73 J/m² off, against 0.84 for predicting none, but changes of substrate alone were no better than predicting none, and Fe, Co and Ni on silica came out about 1 J/m² too low. So the least change is supported only for a change of metal. A single contact angle, fitted to all pairs, does better, at 0.60. Pairs that reacted in the laboratory were left out, though some are allowed here, such as Ti on MgO. The angle was not scored, and the height and the barrier are unchecked. Three pairs that were found later, on Y₂O₃ and BaTiO₃, were missed by 0.4 to 0.6 J/m², and leave those figures nearly as they are. Only 16 of the listed crystals were compared, so the rest are unchecked, as are films of Sb, Bi and compounds.", "properties": {"work of adhesion": {"bar": "missed, with an error in a change of 0.73 J/m² where at most 0.45 was allowed, and 73% of signs right where 80% were needed", "least_change_taken_as_resolved": "0.8 J/m²"}}, "failed": {"a work of adhesion's change between two substrates": "an error in a change of 0.68 J/m², against a bar of 0.45 and 0.60 for predicting no change"}}, "warnings": ["The film is perfectly ordered, and none of its elements is let gather at a face. Its contact angle is only formal."], "work_of_adhesion_J_per_m2": 0.25, "work_to_part_J_per_m2": 0.25, "work_to_part_before_sides_relax_J_per_m2": 0.27, "work_to_part_by_PET_MAD_J_per_m2": 0.14, "given_back_as_sides_relax_J_per_m2": {"film": 0.0, "ceramic": 0.01}, "contact_angle_degrees": 148, "metal_surface_energy_J_per_m2": 1.71, "ceramic_surface_energy_mean_of_both_faces_J_per_m2": 1.27, "first_layer_above_highest_ceramic_atom_angstrom": 2.69, "first_layer_to_nearest_ceramic_atom": {"Pt–F": {"least_angstrom": 3.07, "mean_angstrom": 3.46, "film_atoms": 15, "film_atoms_near_the_least": 8, "near_means_within_angstrom": 0.35}, "Pt–Al": {"least_angstrom": 4.26, "mean_angstrom": 4.66, "film_atoms": 15, "film_atoms_near_the_least": 5, "near_means_within_angstrom": 0.35}, "Sn–F": {"least_angstrom": 2.66, "mean_angstrom": 3.01, "film_atoms": 5, "film_atoms_near_the_least": 2, "near_means_within_angstrom": 0.35}, "Sn–Al": {"least_angstrom": 4.07, "mean_angstrom": 4.21, "film_atoms": 5, "film_atoms_near_the_least": 5, "near_means_within_angstrom": 0.35}}, "in_the_top_angstrom_of_a_cell_of_the_bare_face": "3 F", "area_angstrom2": 138.5, "film_principal_strains": [0.0328, -0.0367], "angle_as_laid_between_film_shortest_in_plane_bond_and_face_shortest_repeat_degrees": 28.2, "k_mesh": [3, 2, 1], "electron_barrier_with_HSE06_edges_eV": 1.89, "ceramic_HSE06_gap_on_its_mesh_eV": 10.71, "barrier_range_over_the_middle_atoms_eV": 0.24, "barrier_definition": "The bulk's HSE06 conduction edge, lined up on the electrostatic potential at the slab's middle atoms, less the slab's r²SCAN+rVV10 Fermi level. The range is the span of those atoms' line-ups. That span is between single sites of a thin, relaxed slab, and isn't the mean's error. In 173 test designs the innermost atoms alone moved the mean by at most about 0.25 eV.", "bulk_HSE06_and_r2SCAN_edges_seconds_on_16_CPUs": 45, "crystals": ["AlF₃ is indexed in R-3c, with a = 4.802 Å, c = 12.491 Å, as DFT relaxed it. It started from the Crystallography Open Database's entry 1000467, which PET-MAD relaxed first.", "Pt₃Sn is indexed in Pm-3m, with a = 4.010 Å, as DFT relaxed it. It started from the Crystallography Open Database's entry 1523555, which PET-MAD relaxed first."], "structure_relaxed_by_PET_MAD": {"cell_angstrom": [[-0.568, -9.988, 0.0], [13.584, -4.994, 0.0], [0.0, 0.0, 30.959]], "elements": ["F", "F", "F", "F", "F", "F", "F", "F", "F", "F", "F", "F", "Al", "Al", "Al", "Al", "Al", "Al", "Al", "Al", "F", "F", "F", "F", "F", "F", "F", "F", "F", "F", "F", "F", "F", "F", "F", "F", "F", "F", "F", "F", "F", "F", "F", "F", "Al", "Al", "Al", "Al", "Al", "Al", "Al", "Al", "F", "F", "F", "F", "F", "F", "F", "F", "F", "F", "F", "F", "F", "F", "F", "F", "F", "F", "F", "F", "F", "F", "F", "F", "Al", "Al", "Al", "Al", "Al", "Al", "Al", "Al", "F", "F", "F", "F", "F", "F", "F", "F", "F", "F", "F", "F", "F", "F", "F", "F", "F", "F", "F", "F", "F", "F", "F", "F", "Al", "Al", "Al", "Al", "Al", "Al", "Al", "Al", "F", "F", "F", "F", "F", "F", "F", "F", "F", "F", "F", "F", "Pt", "Pt", "Pt", "Pt", "Pt", "Pt", "Pt", "Pt", "Pt", "Pt", "Pt", "Pt", "Pt", "Pt", "Pt", "Sn", "Sn", "Sn", "Sn", "Sn", "Pt", "Pt", "Pt", "Pt", "Pt", "Pt", "Pt", "Pt", "Pt", "Pt", "Pt", "Pt", "Pt", "Pt", "Pt", "Sn", "Sn", "Sn", "Sn", "Sn", "Pt", "Pt", "Pt", "Pt", "Pt", "Pt", "Pt", "Pt", "Pt", "Pt", "Pt", "Pt", "Pt", "Pt", "Pt", "Sn", "Sn", "Sn", "Sn", "Sn", "Pt", "Pt", "Pt", "Pt", "Pt", "Pt", "Pt", "Pt", "Pt", "Pt", "Pt", "Pt", "Pt", "Pt", "Pt", "Sn", "Sn", "Sn", "Sn", "Sn"], "positions_angstrom": [[2.43, -9.116, 5.5], [2.714, -4.122, 5.5], [9.364, -9.116, 5.5], [9.648, -4.122, 5.5], [0.184, -5.866, 5.5], [0.468, -0.872, 5.5], [7.118, -5.866, 5.5], [6.834, -10.86, 5.5], [4.632, -9.988, 6.392], [4.916, -4.994, 6.392], [11.566, -9.988, 6.392], [11.85, -4.994, 6.392], [6.379, -10.045, 6.85], [6.663, -5.051, 6.85], [-0.271, -5.051, 6.85], [0.013, -0.057, 6.85], [2.885, -9.931, 6.85], [3.169, -4.937, 6.85], [9.819, -9.931, 6.85], [10.103, -4.937, 6.85], [1.165, -9.989, 7.476], [1.449, -4.995, 7.476], [8.099, -9.989, 7.476], [8.383, -4.995, 7.476], [6.158, -8.458, 7.646], [6.442, -3.464, 7.646], [13.092, -8.458, 7.646], [12.808, -13.452, 7.646], [3.391, -6.525, 7.646], [3.674, -1.53, 7.646], [10.324, -6.525, 7.646], [10.041, -11.519, 7.646], [6.216, -6.025, 8.249], [5.933, -11.019, 8.249], [13.15, -6.025, 8.249], [12.866, -11.019, 8.249], [3.332, -8.957, 8.248], [3.615, -3.963, 8.248], [10.265, -8.957, 8.248], [10.549, -3.963, 8.248], [1.307, -7.491, 8.707], [1.591, -2.497, 8.707], [8.241, -7.491, 8.707], [7.957, -12.485, 8.707], [3.034, -7.464, 9.167], [3.318, -2.469, 9.167], [9.968, -7.464, 9.167], [9.684, -12.458, 9.167], [6.514, -7.519, 9.167], [6.798, -2.525, 9.167], [-0.136, -2.525, 9.167], [-0.419, -7.519, 9.167], [4.774, -7.491, 9.636], [5.058, -2.497, 9.636], [11.708, -7.491, 9.636], [11.424, -12.486, 9.636], [-0.16, -8.992, 10.129], [0.124, -3.998, 10.129], [6.774, -8.992, 10.129], [7.057, -3.998, 10.129], [2.776, -5.99, 10.129], [2.492, -10.984, 10.129], [9.709, -5.99, 10.129], [9.426, -10.984, 10.129], [2.654, -8.447, 10.665], [2.939, -3.455, 10.666], [9.587, -8.447, 10.664], [9.305, -13.444, 10.664], [-0.044, -6.536, 10.666], [0.24, -1.539, 10.665], [6.89, -6.536, 10.664], [6.604, -11.528, 10.665], [4.635, -9.978, 11.127], [4.916, -4.993, 11.126], [11.567, -9.982, 11.119], [11.854, -4.986, 11.131], [6.376, -10.011, 11.56], [6.658, -5.021, 11.558], [-0.277, -5.017, 11.554], [0.01, -0.026, 11.564], [2.893, -9.959, 11.558], [3.173, -4.973, 11.558], [9.826, -9.962, 11.556], [10.109, -4.97, 11.558], [1.169, -9.994, 12.048], [1.448, -5.0, 12.046], [8.101, -9.992, 12.047], [8.383, -5.002, 12.045], [6.094, -8.52, 12.524], [6.362, -3.529, 12.518], [13.023, -8.515, 12.507], [12.743, -13.52, 12.536], [3.469, -6.467, 12.514], [3.767, -1.467, 12.511], [10.417, -6.466, 12.509], [10.124, -11.458, 12.505], [6.298, -5.929, 13.132], [6.01, -10.92, 13.132], [13.24, -5.935, 13.14], [12.936, -10.911, 13.126], [3.245, -9.051, 13.132], [3.533, -4.065, 13.128], [10.189, -9.054, 13.126], [10.46, -4.064, 13.127], [1.302, -7.502, 13.309], [1.605, -2.488, 13.29], [8.252, -7.491, 13.302], [7.953, -12.493, 13.276], [3.034, -7.458, 13.893], [3.323, -2.473, 13.874], [9.978, -7.462, 13.881], [9.675, -12.457, 13.871], [6.526, -7.513, 13.892], [6.802, -2.52, 13.881], [-0.122, -2.538, 13.887], [-0.424, -7.492, 13.892], [4.778, -7.509, 14.369], [5.054, -2.512, 14.365], [11.721, -7.512, 14.368], [11.412, -12.507, 14.357], [2.609, -6.751, 15.334], [2.878, -1.776, 15.331], [9.567, -6.752, 15.328], [9.228, -11.751, 15.309], [0.02, -7.998, 15.415], [0.338, -3.228, 15.326], [6.971, -8.12, 15.373], [7.253, -3.129, 15.36], [3.947, -4.339, 18.603], [0.902, -9.407, 18.614], [11.996, -9.369, 18.601], [9.501, -4.372, 18.618], [6.447, -9.405, 18.6], [6.738, -4.614, 18.573], [3.683, -9.624, 18.57], [1.194, -4.624, 18.566], [11.726, -14.614, 18.573], [9.237, -9.62, 18.584], [5.143, -12.018, 18.576], [2.664, -7.025, 18.56], [0.19, -2.035, 18.561], [10.713, -12.015, 18.581], [8.206, -7.02, 18.58], [5.343, -6.934, 18.262], [2.849, -1.915, 18.061], [-0.196, -6.946, 18.216], [10.886, -6.923, 18.224], [7.829, -11.93, 18.157], [3.986, -7.899, 20.834], [1.509, -2.902, 20.835], [12.033, -12.901, 20.839], [9.538, -7.896, 20.837], [7.057, -2.898, 20.834], [6.729, -7.82, 20.84], [4.253, -2.817, 20.857], [1.187, -7.811, 20.836], [12.286, -7.81, 20.841], [9.232, -12.801, 20.85], [5.372, -5.395, 20.842], [2.339, -10.383, 20.86], [-0.162, -5.391, 20.848], [10.928, -5.394, 20.849], [7.881, -10.386, 20.856], [5.139, -10.384, 20.796], [2.639, -5.393, 20.787], [0.157, -0.409, 20.797], [10.686, -10.383, 20.8], [8.183, -5.392, 20.8], [6.865, -6.241, 23.144], [3.808, -11.235, 23.144], [1.318, -6.241, 23.144], [12.412, -6.241, 23.144], [9.355, -11.235, 23.144], [4.092, -6.241, 23.144], [1.602, -1.247, 23.144], [12.128, -11.235, 23.144], [9.639, -6.241, 23.144], [6.581, -11.235, 23.144], [5.336, -8.738, 23.144], [2.847, -3.744, 23.144], [-0.21, -8.738, 23.144], [10.884, -8.738, 23.144], [8.394, -3.744, 23.144], [5.62, -3.744, 23.144], [2.563, -8.738, 23.144], [0.073, -3.744, 23.144], [10.6, -13.732, 23.144], [8.11, -8.738, 23.144], [4.186, -4.576, 25.459], [1.129, -9.57, 25.459], [12.223, -9.57, 25.459], [9.733, -4.576, 25.459], [6.676, -9.57, 25.459], [6.96, -4.576, 25.459], [3.902, -9.57, 25.459], [1.413, -4.576, 25.459], [11.939, -14.564, 25.459], [9.45, -9.57, 25.459], [5.147, -12.067, 25.459], [2.658, -7.073, 25.459], [0.168, -2.079, 25.459], [10.694, -12.067, 25.459], [8.205, -7.073, 25.459], [5.431, -7.073, 25.459], [2.941, -2.079, 25.459], [-0.116, -7.073, 25.459], [10.978, -7.073, 25.459], [7.921, -12.067, 25.459]]}, "structure_relaxed_by_DFT": {"cell_angstrom": [[-0.568, -9.988, 0.0], [13.584, -4.994, 0.0], [0.0, 0.0, 30.959]], "elements": ["F", "F", "F", "F", "F", "F", "F", "F", "F", "F", "F", "F", "Al", "Al", "Al", "Al", "Al", "Al", "Al", "Al", "F", "F", "F", "F", "F", "F", "F", "F", "F", "F", "F", "F", "F", "F", "F", "F", "F", "F", "F", "F", "F", "F", "F", "F", "Al", "Al", "Al", "Al", "Al", "Al", "Al", "Al", "F", "F", "F", "F", "F", "F", "F", "F", "F", "F", "F", "F", "F", "F", "F", "F", "F", "F", "F", "F", "F", "F", "F", "F", "Al", "Al", "Al", "Al", "Al", "Al", "Al", "Al", "F", "F", "F", "F", "F", "F", "F", "F", "F", "F", "F", "F", "F", "F", "F", "F", "F", "F", "F", "F", "F", "F", "F", "F", "Al", "Al", "Al", "Al", "Al", "Al", "Al", "Al", "F", "F", "F", "F", "F", "F", "F", "F", "F", "F", "F", "F", "Pt", "Pt", "Pt", "Pt", "Pt", "Pt", "Pt", "Pt", "Pt", "Pt", "Pt", "Pt", "Pt", "Pt", "Pt", "Sn", "Sn", "Sn", "Sn", "Sn", "Pt", "Pt", "Pt", "Pt", "Pt", "Pt", "Pt", "Pt", "Pt", "Pt", "Pt", "Pt", "Pt", "Pt", "Pt", "Sn", "Sn", "Sn", "Sn", "Sn", "Pt", "Pt", "Pt", "Pt", "Pt", "Pt", "Pt", "Pt", "Pt", "Pt", "Pt", "Pt", "Pt", "Pt", "Pt", "Sn", "Sn", "Sn", "Sn", "Sn", "Pt", "Pt", "Pt", "Pt", "Pt", "Pt", "Pt", "Pt", "Pt", "Pt", "Pt", "Pt", "Pt", "Pt", "Pt", "Sn", "Sn", "Sn", "Sn", "Sn"], "positions_angstrom": [[2.43, -9.116, 5.5], [2.714, -4.122, 5.5], [9.364, -9.116, 5.5], [9.648, -4.122, 5.5], [0.184, -5.866, 5.5], [0.468, -0.872, 5.5], [7.118, -5.866, 5.5], [6.834, -10.86, 5.5], [4.632, -9.988, 6.392], [4.916, -4.994, 6.392], [11.566, -9.988, 6.392], [11.85, -4.994, 6.392], [6.379, -10.045, 6.85], [6.663, -5.051, 6.85], [-0.271, -5.051, 6.85], [0.013, -0.057, 6.85], [2.885, -9.931, 6.85], [3.169, -4.937, 6.85], [9.819, -9.931, 6.85], [10.103, -4.937, 6.85], [1.165, -9.989, 7.476], [1.449, -4.995, 7.476], [8.099, -9.989, 7.476], [8.383, -4.995, 7.476], [6.158, -8.458, 7.646], [6.442, -3.464, 7.646], [13.092, -8.458, 7.646], [12.808, -13.452, 7.646], [3.391, -6.525, 7.646], [3.674, -1.53, 7.646], [10.324, -6.525, 7.646], [10.041, -11.519, 7.646], [6.216, -6.025, 8.249], [5.933, -11.019, 8.249], [13.15, -6.025, 8.249], [12.866, -11.019, 8.249], [3.332, -8.957, 8.248], [3.615, -3.963, 8.248], [10.265, -8.957, 8.248], [10.549, -3.963, 8.248], [1.307, -7.491, 8.707], [1.591, -2.497, 8.707], [8.241, -7.491, 8.707], [7.957, -12.485, 8.707], [3.034, -7.464, 9.167], [3.318, -2.469, 9.167], [9.968, -7.464, 9.167], [9.684, -12.458, 9.167], [6.514, -7.519, 9.167], [6.798, -2.525, 9.167], [-0.136, -2.525, 9.167], [-0.419, -7.519, 9.167], [4.774, -7.491, 9.636], [5.058, -2.497, 9.636], [11.708, -7.491, 9.636], [11.424, -12.486, 9.636], [-0.16, -8.992, 10.129], [0.124, -3.998, 10.129], [6.774, -8.992, 10.129], [7.057, -3.998, 10.129], [2.776, -5.99, 10.129], [2.492, -10.984, 10.129], [9.709, -5.99, 10.129], [9.426, -10.984, 10.129], [2.656, -8.465, 10.636], [2.94, -3.469, 10.638], [9.587, -8.462, 10.636], [9.308, -13.46, 10.636], [-0.044, -6.521, 10.639], [0.242, -1.525, 10.637], [6.893, -6.523, 10.636], [6.608, -11.514, 10.637], [4.633, -9.99, 11.113], [4.917, -4.998, 11.097], [11.564, -9.986, 11.094], [11.857, -4.983, 11.121], [6.373, -10.019, 11.58], [6.653, -5.027, 11.576], [-0.281, -5.013, 11.566], [0.008, -0.036, 11.592], [2.898, -9.958, 11.584], [3.179, -4.972, 11.572], [9.829, -9.959, 11.575], [10.112, -4.97, 11.578], [1.17, -9.996, 12.033], [1.449, -5.0, 12.029], [8.101, -9.988, 12.032], [8.382, -5.004, 12.028], [6.078, -8.524, 12.502], [6.342, -3.533, 12.494], [13.005, -8.504, 12.469], [12.738, -13.542, 12.558], [3.483, -6.482, 12.464], [3.761, -1.463, 12.518], [10.429, -6.473, 12.483], [10.125, -11.458, 12.49], [6.299, -5.961, 13.103], [6.01, -10.952, 13.106], [13.246, -5.982, 13.118], [12.928, -10.924, 13.086], [3.251, -9.02, 13.111], [3.544, -4.05, 13.096], [10.192, -9.03, 13.101], [10.457, -4.045, 13.106], [1.297, -7.529, 13.285], [1.605, -2.498, 13.288], [8.254, -7.492, 13.275], [7.946, -12.497, 13.22], [3.033, -7.416, 13.886], [3.325, -2.475, 13.894], [9.978, -7.439, 13.884], [9.656, -12.441, 13.877], [6.527, -7.545, 13.896], [6.802, -2.554, 13.885], [-0.125, -2.593, 13.904], [-0.433, -7.478, 13.9], [4.778, -7.497, 14.372], [5.06, -2.516, 14.371], [11.72, -7.515, 14.377], [11.395, -12.493, 14.353], [2.594, -6.428, 15.125], [2.845, -1.653, 15.256], [9.55, -6.522, 15.188], [9.142, -11.585, 15.191], [0.062, -7.95, 15.4], [0.337, -3.588, 15.137], [7.007, -8.371, 15.236], [7.303, -3.396, 15.207], [4.007, -4.374, 18.135], [0.949, -9.424, 18.171], [12.048, -9.393, 18.134], [9.555, -4.386, 18.158], [6.495, -9.414, 18.153], [6.806, -4.556, 18.153], [3.753, -9.558, 18.13], [1.264, -4.548, 18.157], [11.79, -14.547, 18.137], [9.307, -9.542, 18.148], [5.143, -11.978, 18.114], [2.645, -6.992, 18.138], [0.158, -1.992, 18.111], [10.706, -11.971, 18.133], [8.192, -6.986, 18.151], [5.359, -6.915, 17.962], [2.873, -1.912, 17.899], [-0.174, -6.92, 17.951], [10.912, -6.909, 17.94], [7.865, -11.903, 17.919], [3.966, -7.883, 20.433], [1.481, -2.868, 20.431], [12.009, -12.884, 20.436], [9.516, -7.876, 20.439], [7.03, -2.879, 20.43], [6.724, -7.815, 20.428], [4.244, -2.815, 20.431], [1.182, -7.805, 20.425], [12.275, -7.808, 20.423], [9.224, -12.796, 20.428], [5.405, -5.354, 20.435], [2.374, -10.34, 20.45], [-0.134, -5.343, 20.442], [10.958, -5.352, 20.441], [7.914, -10.34, 20.441], [5.168, -10.372, 20.362], [2.673, -5.366, 20.366], [0.183, -0.39, 20.37], [10.717, -10.364, 20.366], [8.217, -5.371, 20.374], [6.849, -6.215, 22.734], [3.792, -11.209, 22.734], [1.302, -6.215, 22.734], [12.396, -6.215, 22.734], [9.339, -11.209, 22.734], [4.075, -6.215, 22.734], [1.586, -1.221, 22.734], [12.112, -11.209, 22.734], [9.622, -6.215, 22.734], [6.565, -11.209, 22.734], [5.32, -8.712, 22.734], [2.83, -3.718, 22.734], [-0.227, -8.712, 22.734], [10.867, -8.712, 22.734], [8.378, -3.718, 22.734], [5.604, -3.718, 22.734], [2.547, -8.712, 22.734], [0.057, -3.718, 22.734], [10.583, -13.706, 22.734], [8.094, -8.712, 22.734], [4.17, -4.55, 25.049], [1.113, -9.544, 25.049], [12.207, -9.544, 25.049], [9.717, -4.55, 25.049], [6.66, -9.544, 25.049], [6.943, -4.55, 25.049], [3.886, -9.544, 25.049], [1.396, -4.55, 25.049], [11.923, -14.538, 25.049], [9.433, -9.544, 25.049], [5.131, -12.041, 25.049], [2.641, -7.047, 25.049], [0.152, -2.053, 25.049], [10.678, -12.041, 25.049], [8.188, -7.047, 25.049], [5.415, -7.047, 25.049], [2.925, -2.053, 25.049], [-0.132, -7.047, 25.049], [10.962, -7.047, 25.049], [7.904, -12.042, 25.049]]}, "run_times": ["search of a film's placings with PET-MAD (208 atoms): 118 s on 16 vCPUs (AMD EPYC).", "r²SCAN+rVV10 relaxation of a slab, 5 runs (80 to 208 atoms): 105 to 3,677 s each on 16 vCPUs (AMD EPYC, Intel Xeon).", "r²SCAN+rVV10 levels of a slab (208 atoms): 169 s on 16 vCPUs (AMD EPYC)."]}